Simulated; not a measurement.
{"formula": "BeSnAs2", "space_group": "I-42d", "property": "elastic stiffness", "method": {"name": "r²SCAN, from the stresses under strains of about 1% with the atoms relaxed, at 0 K", "program": "dft", "known_error": "In our tests of r²SCAN on semiconductors and insulators without moments, the bulk modulus was typically 6% from the measured one (167 crystals), and the shear modulus 4%, mostly too high (57)."}, "notes": ["The constants are the independent ones, in Voigt's notation, with x along a and y in the plane of a and b.", "The first three moduli are a polycrystal's, as Hill's means of Reuss's and Voigt's bounds, and they give the sound speeds and the Debye temperature. The hydrostatic bulk modulus is a single crystal's, in the limit of zero pressure. The minimum conductivity is Cahill's estimate of what vibrations alone would carry in the same solid fully disordered, at high temperature, and isn't the crystal's.", "An elastically stable crystal can still have unstable vibrations.", "The values leave out spin–orbit coupling.", "The remaining notes are on the crystal's structure and ground state.", "With spin–orbit coupling a gap in r²SCAN is usually too narrow, so it needn't be nearer the real one than the gap without."], "structure": {"cell": {"a": 5.613, "c": 11.293}, "sites": [["Be", "4a", 0, 0, 0], ["Sn", "4b", 0, 0, 0.5], ["As", "8d", 0.1974, 0.25, 0.125]], "relaxed_in": "r²SCAN", "starting_structure": "a calculated one from the Materials Project"}, "values": {"bulk_modulus_GPa": 67.9, "shear_modulus_GPa": 46.6, "young_modulus_GPa": 114, "poisson_ratio": 0.22, "elastically_stable": true, "elastic_constants_GPa": {"C11": 113, "C12": 47.4, "C13": 44.4, "C33": 113, "C44": 57.0, "C66": 59.7}, "density_g_per_cm3": 5.18, "hydrostatic_bulk_modulus_GPa": 67.9, "bulk_modulus_bounds_GPa": [67.9, 67.9], "shear_modulus_bounds_GPa": [45.0, 48.3], "universal_anisotropy_index": 0.36, "bulk_over_shear_modulus": 1.46, "young_moduli_along_x_y_z_GPa": [86.1, 86.1, 88.5], "linear_compressibilities_along_x_y_z_per_TPa": [4.84, 4.84, 5.04], "longitudinal_sound_speed_km_per_s": 5.01, "transverse_sound_speed_km_per_s": 3.0, "mean_sound_speed_km_per_s": 3.32, "debye_temperature_K": 351, "minimum_lattice_thermal_conductivity_W_per_m_K": 0.77}, "ground_state": {"method": "r²SCAN", "program": "dft", "energy_above_hull_meV_per_atom": 0, "magnetic_order": "none"}, "notes_on_the_results": {"notes": ["The remaining notes are on the crystal's structure and ground state.", "At its size, the gap in r²SCAN is typically 20 to 40% too narrow, by our tests, and can be under half the real one."]}, "run_times": {"this_property": ["r²SCAN relaxation in a fixed cell for the elastic constants, 2 runs (8 atoms, 5×5×5 k-mesh, 4 steps): 15 to 16 s each on 16 vCPUs (AMD EPYC).", "r²SCAN relaxation in a fixed cell for the elastic constants, 2 runs (8 atoms, 5×5×5 k-mesh, 6 steps): 72 to 73 s each on 4 vCPUs (Intel Xeon).", "Together these used 18 vCPU-minutes."]}}